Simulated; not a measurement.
{"formula": "Sc6PdSi2", "space_group": "P-62m", "property": "Bader charges", "method": {"name": "r²SCAN, with Bader's analysis of the density", "program": "our DFT code", "known_error": "In our tests on over 100 crystals, our DFT code's and VASP's mean charges of an element differed by 0.01 e in the median, and by about 0.3 e at most, in perchlorates, where our DFT code's match a calculation with all the electrons."}, "notes": ["A Bader charge is not an oxidation state: in a salt it's usually smaller, and in an alloy it also counts how the atoms share the space.", "Our own script averages the atoms' charges, and gives any maximum of the density on a bond between two like atoms of a non-metal or metalloid to those atoms.", "Electrons between the atoms, as in an electride, count as an atom's unless the density has a maximum there.", "The remaining notes are on the crystal's structure and ground state.", "r²SCAN can give a metal moments that are too large, or that the real one lacks, and can choose the wrong order."], "structure": {"cell": {"a": 7.42, "c": 3.869}, "sites": [["Sc", "3f", 0.409, 0, 0], ["Sc", "3g", 0.7409, 0, 0.5], ["Pd", "1a", 0, 0, 0], ["Si", "2d", "1/3", "2/3", 0.5]], "relaxed_in": "r²SCAN", "starting_structure": "a calculated one from the Open Quantum Materials Database"}, "values": {"mean_charges_e": {"Sc": 1.35, "Pd": -3.14, "Si": -2.47}, "mean_basin_volumes_Å3": {"Sc": 13.4, "Pd": 36.4, "Si": 33.9}}, "ground_state": {"method": "r²SCAN", "program": "our DFT code", "energy_above_hull_meV_per_atom": 69, "magnetic_order": "ferromagnetic"}, "run_times": {"this_property": ["Our DFT code, r²SCAN single point with Bader charges (9 atoms, 637 k-points, spin-polarised): 2.0 min on 4 vCPUs (Intel Xeon)."]}}